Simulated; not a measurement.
{"title": "Next cycle's ligand exchange, on α-cristobalite SiO₂(101) with 4.9 single silanols per nm²: first ZnMe₂ binds at O–H and loses Me as CH₄; then H₂O replaces the grafted group's Me with OH, releasing CH₄; and in this step GaMe₃ binds at the grafted group's O–H and loses Me as CH₄", "sort": "next cycle's ligand exchange", "process": "Steps of this sort occur in a precursor's half-cycle of atomic layer deposition. These molecules and this surface are one of many combinations that were calculated for comparison, and need not be a working process.", "equation": "Zn–O–H* + GaMe₃ → Zn–O–GaMe₂* + CH₄", "notation": "A star marks what is bound to the surface. The atoms before a grafted atom count the surface's hydrogens that its ligands have taken, and it may be bonded to more. Me is methyl.", "surface": "α-cristobalite SiO₂(101) with 4.9 single silanols per nm², carrying the product of O–H* + ZnMe₂ → O–ZnMe* + CH₄, and then of O–ZnMe* + H₂O → O–Zn(OH)* + CH₄. Its Zn atom is bonded to one O and one OH of the face's own", "molecules": ["ZnMe₂, dimethylzinc", "H₂O, water", "GaMe₃, trimethylgallium (TMGa)", "CH₄, methane"], "series": [{"series": "on α-cristobalite SiO₂(101) with 4.9 single silanols per nm²: first ZnMe₂ binds at O–H and loses Me as CH₄; then H₂O replaces the grafted group's Me with OH, releasing CH₄; and in this step MMe₃ binds at the grafted group's O–H and loses Me as CH₄", "what_changes": "the central atom M", "here": "Ga"}, {"series": "on α-cristobalite SiO₂(101) with 4.9 single silanols per nm², at a grafted M–OH: GaMe₃ binds at O–H and loses Me as CH₄", "what_changes": "the hydroxide or amide that is grafted beneath", "here": "Zn(OH)"}], "method": {"slab": "The slab was cut from the bulk crystal, with two sheets of tetrahedra. Its lowest layers are held at the bulk's places, and their cut bonds are capped with H. Its top was annealed with the learned potential PET-MAD-S 1.6, and r²SCAN+rVV10 then chose among several forms. The cell has r²SCAN+rVV10's own lattice constants. For this record DFT relaxed all but the 40 held atoms of the slab's 114 (ZnSi₃₂H₁₆O₆₅), in a periodic cell of 12.86 by 12.86 Å at 99° (1.63 nm²) that is 27.5 Å high. Any DFT that went into making the slab beforehand, as for its lattice constants, was done in our DFT code, another plane-wave PAW code.", "dft": "Plane-wave PAW DFT in VASP 6.6.1, with a cutoff of 500 eV, the Γ point alone, Gaussian smearing of 0.01 eV and a dipole correction. Each gas is one molecule in a box, at the same cutoff. The PAW datasets are VASP's C_GW_new, Ga_d, H_GW, O_GW_new, Si and Zn_GW, whose projectors are applied in real space on slabs. Structures were converged on r²SCAN+rVV10's own forces, to 0.03 eV/Å unless a doubt says otherwise, by our optimiser, in which a learned potential only chooses the next point. Each energy is then a single point from a fresh start, with its total moment held at a whole number. Where a closed shell on a slab had orbitals that polarise easily, or a narrow gap, a start with opposed moments was tried too, and a triplet if that won, if the gap was narrow or, in r²SCAN+rVV10, if one atom had filled and empty levels close together. A molecule with a small gap was tried at other total moments. Other methods began from r²SCAN+rVV10's moments, and on a slab kept an open shell's total. The lowest state is given, and that search can miss a lower one. The values in HSE06-D3(BJ), rev-vdW-DF2 and RPBE are such single points on r²SCAN+rVV10's structures, and not those methods' own minima or saddles. RPBE has no dispersion term, so can put a state that dispersion binds, as it does a large adsorbed molecule, far too high. Short launches in RPBE start each run, seed its spins, and print the charges of r²SCAN+rVV10's orbitals, which they then hold still. Their energies and forces, of which VASP can warn, aren't used.", "search": "Paths were searched with the potential PET-MAD (PET-MAD-S 1.6, learned from r²SCAN without spin), with D3(BJ) added. From 2 choices of reacting atoms it relaxed 264 poses with the bonds half made, tried to climb from 33 of them to saddles, and drove the bonds from 20 other starts, and found 10 paths, repeats included. A second learned potential made 152 further searches for saddles and relaxed 200 poses of the adsorbed gas. 4 of the lowest paths were then tried in DFT. The record gives one that runs downhill from the gas if there is one, and otherwise the lowest, preferring those without side reactions. Each saddle has a negative curvature in DFT, and was followed down on both sides. A lower path, or another reaction altogether, may exist. Any barrier between the gas and the path's start wasn't searched for in DFT.", "clusters": "A value “on a cluster” is the slab's in HSE06-D3(BJ), plus the named method's less HSE06-D3(BJ)'s on C3H19GaO4Si2Zn, which is cut from each structure around the reacting atoms, with H on its 7 cut bonds. A gas is its own cluster. Those runs are PySCF's, all-electron and scalar-relativistic (X2C), with density fitting and no counterpoise correction. The functionals are in x2c-TZVPPall with added diffuse functions, and the VV10 and rVV10 terms are evaluated on densities that were converged without them. Whatever the cluster leaves out, such as most of a molecule's binding by dispersion, stays the hybrid's. As a test of the cut, the change from r²SCAN+rVV10 to HSE06-D3(BJ) in the barrier differs by 0.01 eV between cluster and slab, or 1% of that value. In six other cases, ωB97M-V's values on a cluster lay a mean 0.07 eV (6%) from its values on the whole slab in our DFT code, mostly binding more, and 0.19 eV (25%) for one adsorption.", "zero_point_terms": "They are harmonic, from the vibrations of 16 atoms at and around the reacting bonds, with all the others held. Each is for r²SCAN+rVV10's own states, and needn't suit a method whose value is between others. DFT's are from central differences of 0.03 Å, which soften the turning of an X–H, so that a free H₂'s or HF's reads up to about 200i cm⁻¹. "}, "known_errors": ["This sort of step missed our check against measurements. Against 4 measured apparent activation energies, of silanes with silica's OH and of water with Al–CH₃, with zero-point terms added, r²SCAN+rVV10 was off by 0.27 eV on average (31% of their mean size), and too low in 2. On the same structures the error was 0.26 eV (30%) in HSE06-D3(BJ), 0.28 eV (33%) in rev-vdW-DF2, 0.48 eV (56%) in RPBE. Of 5 differences over 0.3 eV between those cases, r²SCAN+rVV10 had the right sign in 3, and was off by 0.45 eV (55%) on average. One reference was measured in supercritical CO₂, and one is our slope through two measured rates. No barrier of a metal precursor, or on a nitride, was checked. As a rough test of energies, one molecule's ligand exchanges in r²SCAN+rVV10 released this share of a whole cycle's measured heat, which includes the film's condensation: 72% for Al₂O₃. These checks, and any counts of repeated searches, are from calculations in our DFT code, another code. On our DFT code's structures for 81 cases, VASP's barriers and energies differed from that code's by a mean 0.016 eV in r²SCAN+rVV10 (1.4% of their mean size), by 0.009 eV or less in HSE06-D3(BJ) and RPBE (under 1%), and by 0.031 eV in rev-vdW-DF2 (3%). In the 38 quickest of 64 cases that were repeated whole, r²SCAN+rVV10's values differed by a median 0.013 eV (1%). But three of those searches ended with another path or site, and had values up to fourfold, or 1.5 eV, apart.", "In 97 random steps of this kind, searched with one potential, a second search with twice the tries found a path more than 0.1 eV lower, or one with no barrier, in 16, where barriers averaged 0.9 eV. Three slower ones hadn't ended, and neither search can find a mechanism that wasn't among its routes.", "In our DFT code, a finer k-mesh moved barriers and reaction energies by under 0.01 eV on average (under 1%), and by 0.17 eV at most.", "Energies are electronic ones, extrapolated to no smearing, with no zero-point, thermal or entropy terms and no spin–orbit coupling. They hold for this slab and coverage, and the slab's size wasn't varied for this case."], "doubts": ["Some of these results are doubtful; see the notes after them."], "reacting_bonds": {"site_and_mechanism": "at an OH bonded to one Zn, with that group's own hydrogen", "bonds_to_form": ["H114–C120", "Ga115–O113"], "bonds_to_break": ["O113–H114", "Ga115–C120"]}, "outcome": "One saddle was found on the path.", "values": [{"quantity": "barrier", "definition": "The energy of the saddle less that of the adsorbed complex. The path itself starts 0.41 eV above the latter, and no barrier between those two was calculated.", "eV": {"r²SCAN+rVV10": 1.11, "HSE06-D3(BJ)": 1.17, "rev-vdW-DF2": 0.93, "RPBE": 1.06, "ωB97M-V on a cluster": 1.34}, "agreement": "The slab's 3 methods with dispersion span 0.24 eV, or 22% of r²SCAN+rVV10's value.", "zero_point_term_to_add_eV": {"r²SCAN+rVV10": -0.11}}, {"quantity": "saddle's energy from the gas", "definition": "The energy of the saddle less that of the reactants apart. It's negative where the saddle lies below the gas's level.", "eV": {"r²SCAN+rVV10": -0.02, "HSE06-D3(BJ)": 0.07, "rev-vdW-DF2": 0.07, "RPBE": 0.87, "ωB97M-V on a cluster": 0.2}, "agreement": "The slab's 3 methods with dispersion lie on both sides of zero, and span 0.09 eV.", "zero_point_term_to_add_eV": {"r²SCAN+rVV10": -0.05}}, {"quantity": "reverse barrier", "definition": "The energy of the saddle less that of the path's end.", "eV": {"r²SCAN+rVV10": 1.38, "HSE06-D3(BJ)": 1.41, "rev-vdW-DF2": 1.39, "RPBE": 1.51, "ωB97M-V on a cluster": 1.53}, "agreement": "The slab's 3 methods with dispersion span 0.03 eV, or 2% of r²SCAN+rVV10's value.", "zero_point_term_to_add_eV": {"r²SCAN+rVV10": -0.09}}, {"quantity": "adsorption energy", "definition": "The energy of the adsorbed complex less that of the reactants apart. It's negative where the gas binds, before it reacts. Only places near the reacting sites were searched.", "eV": {"r²SCAN+rVV10": -1.13, "HSE06-D3(BJ)": -1.1, "rev-vdW-DF2": -0.86, "RPBE": -0.19, "ωB97M-V on a cluster": -1.14}, "agreement": "The slab's 3 methods with dispersion agree on the sign, and span 0.27 eV, or 24% of r²SCAN+rVV10's value. RPBE, without dispersion, has the same sign as r²SCAN+rVV10.", "zero_point_term_to_add_eV": {"r²SCAN+rVV10": 0.06}}, {"quantity": "reaction energy", "definition": "The energy of the products apart less that of the reactants apart. It's negative where the step releases energy. The surface after was relaxed from this path's end, and may not be in its lowest form.", "eV": {"r²SCAN+rVV10": -1.29, "HSE06-D3(BJ)": -1.24, "rev-vdW-DF2": -1.24, "RPBE": -0.68, "ωB97M-V on a cluster": -1.24}, "agreement": "The slab's 3 methods with dispersion agree on the sign, and span 0.05 eV, or 4% of r²SCAN+rVV10's value. RPBE, without dispersion, has the same sign as r²SCAN+rVV10.", "zero_point_term_to_add_eV": {"r²SCAN+rVV10": 0.03}}, {"quantity": "reaction energy to the lowest product found", "definition": "The same equation's energy, to the lowest product of a separate search over sites and conformers, which a learned potential proposed and DFT relaxed. No path to that product was calculated. This case's series take this value. Its route or site, before it relaxed: at an OH on Zn, relaxed from the form that InMe₃'s search found, with the protons on and beside the graft free to move. In it O104 is bonded to H108 and Si81; O105 is bonded to Si82, Ga115 and Zn112; H108 is bonded to O104; O113 is bonded to H114, Zn112 and Ga115; H114 is bonded to O113; Ga115 is bonded to C124, C116, O113 and O105.", "eV": {"r²SCAN+rVV10": -2.34, "HSE06-D3(BJ)": -2.27, "rev-vdW-DF2": -2.1, "RPBE": -1.63}, "agreement": "The slab's 3 methods with dispersion agree on the sign, and span 0.24 eV, or 10% of r²SCAN+rVV10's value. RPBE, without dispersion, has the same sign as r²SCAN+rVV10."}, {"quantity": "reaction energy before anything leaves", "definition": "The energy of the path's end less that of the reactants apart.", "eV": {"r²SCAN+rVV10": -1.4, "HSE06-D3(BJ)": -1.34, "rev-vdW-DF2": -1.32, "RPBE": -0.63, "ωB97M-V on a cluster": -1.33}, "agreement": "The slab's 3 methods with dispersion agree on the sign, and span 0.08 eV, or 6% of r²SCAN+rVV10's value. RPBE, without dispersion, has the same sign as r²SCAN+rVV10.", "zero_point_term_to_add_eV": {"r²SCAN+rVV10": 0.04}}, {"quantity": "desorption energy of what leaves", "definition": "The energy of the products apart less that of the path's end. It includes the surface's relaxation afterwards, and no barrier to it was searched for.", "eV": {"r²SCAN+rVV10": 0.11, "HSE06-D3(BJ)": 0.1, "rev-vdW-DF2": 0.08, "RPBE": -0.05, "ωB97M-V on a cluster": 0.1}, "agreement": "The slab's 3 methods with dispersion agree on the sign, and span 0.03 eV, or 27% of r²SCAN+rVV10's value. RPBE, without dispersion, has the opposite sign to r²SCAN+rVV10.", "zero_point_term_to_add_eV": {"r²SCAN+rVV10": -0.01}}], "rate_constants": {"about": "log₁₀ of rates in s⁻¹ over one saddle at one site, by harmonic transition-state theory. Each takes its method's energies, and r²SCAN+rVV10's quantum vibrations of the atoms that the zero-point terms cover, with those under 50 cm⁻¹ raised to that. The spread is that of the methods with dispersion. It isn't the whole error, since tunnelling, other paths, anharmonic motion and the other atoms' entropy are left out. None is given where a barrier is too low for the theory, or from a molecule that the method binds by under 3kT. They haven't been checked against measurements, and aren't rates of growth or etching.", "tables": [{"of": "From the gas over the saddle. It's for a free site and an ideal gas at 1 Torr, and holds while adsorbed molecules mostly desorb again. None is given where they would mostly fill the site.", "rates": [{"celsius": 100, "log10_per_second": {"r²SCAN+rVV10": null, "HSE06-D3(BJ)": null, "rev-vdW-DF2": -0.5, "RPBE": -11.3, "ωB97M-V on a cluster": null}}, {"celsius": 200, "log10_per_second": {"r²SCAN+rVV10": 0.7, "HSE06-D3(BJ)": -0.3, "rev-vdW-DF2": -0.3, "RPBE": -8.8, "ωB97M-V on a cluster": -1.7}, "spread_in_decades": 2.4}, {"celsius": 300, "log10_per_second": {"r²SCAN+rVV10": 0.7, "HSE06-D3(BJ)": -0.2, "rev-vdW-DF2": -0.2, "RPBE": -7.2, "ωB97M-V on a cluster": -1.3}, "spread_in_decades": 2.0}, {"celsius": 400, "log10_per_second": {"r²SCAN+rVV10": 0.6, "HSE06-D3(BJ)": -0.1, "rev-vdW-DF2": -0.1, "RPBE": -6.1, "ωB97M-V on a cluster": -1.0}, "spread_in_decades": 1.6}]}, {"of": "From the adsorbed complex over the saddle. The molecule can desorb instead, so this doesn't rank gases by how readily they react.", "rates": [{"celsius": 100, "log10_per_second": {"r²SCAN+rVV10": -1.3, "HSE06-D3(BJ)": -2.1, "rev-vdW-DF2": 1.0, "RPBE": -0.7, "ωB97M-V on a cluster": -4.5}, "spread_in_decades": 5.5}, {"celsius": 200, "log10_per_second": {"r²SCAN+rVV10": 1.6, "HSE06-D3(BJ)": 0.9, "rev-vdW-DF2": 3.4, "RPBE": 2.1, "ωB97M-V on a cluster": -0.9}, "spread_in_decades": 4.3}, {"celsius": 300, "log10_per_second": {"r²SCAN+rVV10": 3.4, "HSE06-D3(BJ)": 2.9, "rev-vdW-DF2": 5.0, "RPBE": null, "ωB97M-V on a cluster": 1.4}, "spread_in_decades": 3.6}, {"celsius": 400, "log10_per_second": {"r²SCAN+rVV10": 4.8, "HSE06-D3(BJ)": 4.3, "rev-vdW-DF2": 6.1, "RPBE": null, "ωB97M-V on a cluster": 3.0}, "spread_in_decades": 3.1}]}, {"of": "Backwards from the path's end over the saddle. The molecule can desorb instead, so this doesn't rank gases by how readily they react.", "rates": [{"celsius": 100, "log10_per_second": {"r²SCAN+rVV10": -6.9, "HSE06-D3(BJ)": null, "rev-vdW-DF2": null, "RPBE": null, "ωB97M-V on a cluster": null}}]}]}, "notes": ["In the search for the lowest product the protons around the graft could move. So its bridging O usually keeps an H, with a neighbouring group having lost one instead, and the graft can gain a further bond to the surface. The equation shows neither.", "HSE06-D3(BJ)'s exact exchange is on VASP's coarser grid (PRECFOCK = Fast). "], "states": {"about": "All of these are r²SCAN+rVV10's, unless a key names another method. An atom's number is its place in the cell, and a bonded neighbour is any atom within about 1.3 times the sum of the covalent radii, which at a saddle can be a mere contact. Energies count from the surface before the step, with any arriving gas far away. An imaginary wavenumber is from DFT's curvature along a direction that the optimiser's model gave, so its size is roughly a lower limit. Stiff vibrations are the harmonic ones above 1300 cm⁻¹, of the atoms around the reacting bonds alone. A slab's gap and edges are those of the whole thin slab at its k-points, surface states and underside included, so they aren't the material's own. Where a molecule has no bound empty level, its LUMO is a state of its box. The dipole is the whole cell's, and is positive where its positive end is on top. Bader's charges are from VASP's smooth valence density, in basins that critic2 found, and in tests lay up to 0.23 e from those of our DFT code (about 6% of Si's, and 10% of H's). ", "in_order": [{"state": "the surface before the step", "is": "a minimum", "lengths_Å": {"O113–H114": 0.96}, "stiff_vibrations_per_cm": [3832], "bonded_neighbours_Å": {"O113": "H114 0.96, Zn112 1.81", "H114": "O113 0.96"}, "bader_charges_e": {"O113": -1.28, "H114": 0.66}, "gap_eV": {"r²SCAN+rVV10": 5.6, "HSE06-D3(BJ)": 6.74}, "band_edges_from_the_vacuum_eV": {"r²SCAN+rVV10": {"highest_filled": -7.45, "lowest_empty": -1.85}, "HSE06-D3(BJ)": {"highest_filled": -8.38, "lowest_empty": -1.64}}, "dipole_e_Å": -0.08}, {"state": "the arriving gas", "is": "a molecule of GaC₃H₉", "lengths_Å": {"Ga115–C120": 1.96}, "bonded_neighbours_Å": {"Ga115": "C116 1.96, C124 1.96, C120 1.96", "C120": "H122 1.09, H123 1.09, H121 1.10, Ga115 1.96"}, "bader_charges_e": {"Ga115": 1.25, "C120": -0.36}, "homo_lumo_gap_eV": {"r²SCAN+rVV10": 5.4, "HSE06-D3(BJ)": 6.14}}, {"state": "the adsorbed complex", "is": "a minimum off the path, the lowest that was found with the gas whole and none of the step's bonds parted, which may lie at another site", "energy_eV": -1.13, "lengths_Å": {"Ga115–C120": 1.97, "Ga115–O113": 2.04, "C116–H109": 2.03}, "bonded_neighbours_Å": {"H109": "O105 0.98", "O113": "H114 0.96, Zn112 1.84, Ga115 2.04", "Ga115": "C120 1.97, C124 2.00, C116 2.00, O113 2.04", "C116": "H118 1.10, H119 1.10, H117 1.10, Ga115 2.00", "C120": "H123 1.09, H121 1.09, H122 1.09, Ga115 1.97"}, "bader_charges_e": {"H109": 0.68, "O113": -1.29, "Ga115": 1.38, "C116": -0.38, "C120": -0.37, "sum over the atoms from the gas": -0.02}, "gap_eV": {"r²SCAN+rVV10": 4.27, "HSE06-D3(BJ)": 5.05}, "dipole_e_Å": -0.2, "other_bonds_since_the_reactants": "O105–Zn112 formed, and O104–Zn112 parted"}, {"state": "the path's start", "is": "a minimum", "energy_eV": -0.72, "lengths_Å": {"H114–C120": 2.51, "Ga115–O113": 2.21, "O113–H114": 0.97, "Ga115–C120": 1.99}}, {"state": "the saddle", "is": "a saddle", "energy_eV": -0.02, "lengths_Å": {"H114–C120": 1.44, "Ga115–O113": 2.03, "O113–H114": 1.22, "Ga115–C120": 2.21}, "angles_deg": {"O113–H114–C120": 163, "Ga115–C120–H114": 57, "H114–O113–Ga115": 64, "C120–Ga115–O113": 76}, "imaginary_wavenumber_per_cm": 1217, "bonded_neighbours_Å": {"O113": "H114 1.22, Zn112 1.81, Ga115 2.03", "H114": "O113 1.22, Ga115 1.86", "Ga115": "H114 1.86, C124 1.95, C116 1.95, C120 2.21, O113 2.03", "C120": "H122 1.09, H123 1.09, H121 1.10, Ga115 2.21"}, "bader_charges_e": {"O113": -1.25, "H114": 0.46, "Ga115": 1.39, "C120": -0.41}, "gap_eV": {"r²SCAN+rVV10": 4.45, "HSE06-D3(BJ)": 5.29}, "dipole_e_Å": 0.02}, {"state": "the path's end", "is": "a minimum", "energy_eV": -1.4, "lengths_Å": {"H114–C120": 1.09, "Ga115–O113": 1.82, "O113–H114": 2.62, "Ga115–C120": 3.25}, "bonded_neighbours_Å": {"O113": "Zn112 1.79, Ga115 1.82", "H114": "C120 1.09", "Ga115": "O113 1.82, C124 1.95, C116 1.95", "C120": "H122 1.09, H123 1.09, H121 1.09, H114 1.09"}, "bader_charges_e": {"O113": -1.25, "H114": -0.02, "Ga115": 1.41, "C120": 0.03}, "gap_eV": {"r²SCAN+rVV10": 4.82, "HSE06-D3(BJ)": 5.65}, "dipole_e_Å": 0.14}, {"state": "the surface after the step", "is": "a minimum", "lengths_Å": {"Ga115–O113": 1.81}, "bonded_neighbours_Å": {"O113": "Zn112 1.80, Ga115 1.81", "Ga115": "O113 1.81, C116 1.95, C124 1.95"}, "bader_charges_e": {"O113": -1.25, "Ga115": 1.4}, "gap_eV": {"r²SCAN+rVV10": 4.82, "HSE06-D3(BJ)": 5.65}, "band_edges_from_the_vacuum_eV": {"r²SCAN+rVV10": {"highest_filled": -6.51, "lowest_empty": -1.69}, "HSE06-D3(BJ)": {"highest_filled": -7.11, "lowest_empty": -1.46}}, "dipole_e_Å": 0.05}, {"state": "the leaving gas", "is": "a molecule of CH₄", "lengths_Å": {"H114–C120": 1.09}, "bonded_neighbours_Å": {"H114": "C120 1.09", "C120": "H123 1.09, H114 1.09, H121 1.09, H122 1.09"}, "bader_charges_e": {"H114": -0.04, "C120": 0.15}, "homo_lumo_gap_eV": {"r²SCAN+rVV10": 9.68, "HSE06-D3(BJ)": 10.15}}]}, "structures": {"about": "Positions in Å of the reacting groups and the atoms that hold them, with the vacuum along +z. The slab is periodic in its plane, so two bonded atoms may be printed a cell apart. The minima and saddles are r²SCAN+rVV10's.", "the path's start": "Zn112 2.71 12.24 14.58; O113 2.86 13.67 15.75; H114 2.42 13.48 16.58; Ga115 4.34 15.03 16.66; C116 3.74 16.78 15.96; H117 4.21 17.02 15.01; H118 4.02 17.56 16.68; H119 2.65 16.84 15.84; C120 3.71 14.51 18.47; H121 4.22 15.11 19.23; H122 3.90 13.46 18.71; H123 2.63 14.71 18.62; C124 6.06 14.30 16.03; H125 6.07 13.20 16.01; H126 6.33 14.67 15.04; H127 6.85 14.61 16.72", "the saddle": "Zn112 2.67 12.34 14.59; O113 2.93 13.86 15.54; H114 3.07 13.94 16.74; Ga115 4.39 15.12 16.17; C116 3.77 16.95 15.92; H117 4.31 17.43 15.10; H118 3.97 17.54 16.83; H119 2.70 16.99 15.71; C120 3.53 14.32 18.05; H121 4.18 15.09 18.51; H122 3.88 13.36 18.44; H123 2.53 14.54 18.43; C124 6.18 14.36 15.97; H125 6.15 13.28 15.85; H126 6.69 14.79 15.10; H127 6.77 14.60 16.86", "the path's end": "Zn112 2.62 12.40 14.60; O113 2.89 13.95 15.46; H114 3.18 14.23 18.05; Ga115 4.31 15.03 15.82; C116 3.80 16.91 15.91; H117 4.36 17.48 15.16; H118 4.05 17.33 16.89; H119 2.73 17.04 15.72; C120 3.65 14.59 18.97; H121 4.38 15.37 18.74; H122 4.15 13.76 19.46; H123 2.88 15.01 19.62; C124 6.05 14.19 16.07; H125 5.98 13.10 16.01; H126 6.75 14.54 15.32; H127 6.45 14.47 17.05"}, "notes_on_the_results": {"doubts": ["Off the path, the search met a minimum at -1.25 eV in r²SCAN+rVV10, in which bonds have already changed (Ga115–C124 parted). So there may be an easier way, and no value counts from it.", "The path's start lies 0.41 eV above the adsorbed complex. No path up to it was converged, so a higher saddle may lie there. Or a much easier way may start from that complex.", "The prepared hydroxide is metastable. "]}, "run_times": ["search for the lowest product with the learned potential PET-MAD and D3(BJ), 3 runs (119 to 127 atoms): 494 to 933 s each on 16 vCPUs (AMD EPYC).", "first guesses at the step's saddles with the learned potential PET-MAD and D3(BJ), 3 runs (119 to 127 atoms): 381 to 556 s each on 16 vCPUs (AMD EPYC).", "relaxations with a learned potential, and not DFT, 4 runs (114 to 127 atoms): 41 to 58 s each on one shared H100.", "checks of the proposed structures with the learned potential PET-MAD and D3(BJ), 4 runs (119 to 127 atoms): 53 to 503 s each on 8 vCPUs (AMD EPYC).", "search for the step's paths with the learned potential PET-MAD and D3(BJ) (127 atoms): 5,272 s on 16 vCPUs (AMD EPYC).", "searches for saddles and their ends with a learned potential, and not DFT, 3 runs (127 atoms): 17 to 139 s each on one shared H100.", "relaxations with the learned potential PET-MAD and D3(BJ), 2 runs (122 atoms): 57 to 78 s each on 16 vCPUs (Intel Xeon).", "single points of a molecule or a capped cluster in HSE06-D3(BJ), ωB97M-V, r²SCAN+rVV10, in a triple-zeta basis, in PySCF, 3 runs (5 to 17 atoms): 11 to 133 s each on 8 vCPUs (Intel Xeon).", "single points of a molecule or a capped cluster in HSE06-D3(BJ), ωB97M-V, r²SCAN+rVV10, in a triple-zeta basis, in PySCF, 4 runs (25 to 30 atoms): 225 to 316 s each on 16 vCPUs (AMD EPYC, Intel Xeon)."]}